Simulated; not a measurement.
{"formula": "MgNi2Zn", "space_group": "I4/mmm", "property": "optical response and colour of a metal", "method": {"name": "r²SCAN", "program": "dft", "known_error": "In our tests on 21 metals, its reflectance near 633 nm missed the measured one by 4 percentage points in the median, but by 19 to 28 in copper, TiN and AuAl₂, and in an earlier test by 38 in VN."}, "notes": ["The spectrum is that of independent particles, without local fields or spin–orbit coupling. The free electrons' damping isn't calculated, but taken as 0.1 eV. The transitions between bands are smeared by 0.1 eV, and their lifetimes, which would smooth peaks and dips, are left out.", "A reflectance is a flat surface's at normal incidence, and the colour is that of its mirror reflection in daylight. They and ε are means over polarisations. The film is free-standing and has that mean ε, and the sunlight is AM1.5G. The sphere is far smaller than the wavelength, and a value for a range is a mean over photon energy. The dip is the lowest clear local minimum from 390 to 750 nm, and its place is only rough.", "The lowest plasmon is taken as the first energy at which ε₁ rises through zero with an ε₂ under 2, or under 5 if that zero is sharp. The strongest peak of energy loss can lie far higher. Over 8 eV ε₁ often grazes zero, so the plasmon can be many eV wide, and another zero could have counted. Its energy hasn't been tested against measurement."], "structure": {"cell": {"a": 3.955, "c": 6.345}, "sites": [["Mg", "2a", 0, 0, 0], ["Ni", "4d", 0, 0.5, 0.25], ["Zn", "2b", 0, 0, 0.5]], "relaxed_in": "r²SCAN", "starting_structure": "a calculated one from the Alexandria database"}, "values": {"unscreened_plasma_energy_of_free_electrons_eV": 6.01, "least_unscreened_plasma_energy_over_polarisations_eV": 5.07, "polarisation_of_plasmon_and_onset": "along c", "lowest_plasmon_eV": 14.74, "interband_onset_eV": null, "reflectance_percent": {"450 nm": 39, "550 nm": 56, "633 nm": 62, "650 nm": 63}, "permittivity_at_633_nm": {"ε1": -8.1, "ε2": 14}, "dip_in_reflectance": {"wavelength_nm": 420, "reflectance_percent": 35}, "interband_ε2": {"0.5 eV": 29, "0.75 eV": 28, "1 eV": 26, "1.25 eV": 23, "1.5 eV": 20, "2 eV": 13, "3 eV": 8.1, "5 eV": 5.9}, "plasmonic_quality_−ε1/ε2_at_633_nm": 0.6, "colour_CIELAB": {"L*": 80, "a*": -1, "b*": 17, "C*": 17}, "sunlight_absorbed_by_an_opaque_piece_percent": 37, "daylight_through_a_10_nm_film_percent": 36, "width_of_hyperbolic_range_eV": 0.0, "absorption_of_a_small_sphere_in_water_um2_per_um3": {"400 to 700 nm": 24, "700 to 1350 nm": 5.1}, "mean_interband_ε2_from_800_to_2500_nm": 25}, "ground_state": {"method": "r²SCAN", "program": "dft", "energy_above_hull_meV_per_atom": 46, "magnetic_order": "none"}, "notes_on_the_results": {"notes": ["The free electrons' plasma energy is 6.01 eV (5.1 across c and 7.5 along c). The plasmon is given for light polarised along c, where the crystal conducts best. That polarisation's ε₁ first rises through zero at 2.89 eV, but with an ε₂ of 8.4 that is too damped to count as a plasmon. The lowest zero that is sharp, or has little loss, is the plasmon at 14.74 eV.", "Up to 8 eV, the mean ε₂ of the transitions between bands has a local peak of 14 at 3.5 eV. For light polarised along c, the ε₂ of the transitions between bands is already over 1 at 0.3 eV, the lowest energy that is looked at, so no onset is given. A clear window, in which it stays under 1 just above the plasmon, is looked for only where the plasmon lies under 5 eV.", "At 633 nm, depending on the polarisation, it reflects 61% across c and 65% along c, a contrast of 5 points by the unrounded values.", "Between 0.5 and 5 eV, a small sphere of it in water absorbs with its most prominent peak at 2.68 eV, where its cross-section for each volume is 34 μm² per μm³ and ε is −2.2 + 7.8i for the polarisation that absorbs most. By 5 eV that cross-section has risen further, to 90. The sphere's plasmon needs ε₁ near −3.5 and a small ε₂.", "From 3.68 eV to 3.81 eV, ε₁ is negative for one polarisation and positive for another, and that is the widest of several such stretches. But to count as hyperbolic it has to be larger in size than ε₂ in both, and no such range is 0.05 eV wide. Within that stretch it comes nearest at 3.76 eV, where ε is 0.21 + 13i across c and −4.1 + 12i along c."]}, "run_times": {"this_property": ["r²SCAN single point with independent-particle optics (4 atoms, 1,152 k-points, 288-point k-mesh for the optics, 58 bands, k·p interpolation between the k-points): 38 s on 4 vCPUs (AMD EPYC)."]}}